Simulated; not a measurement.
{"formula": "Sr2Co3", "space_group": "P-3m1", "property": "plasma frequency and Fermi velocity", "method": {"name": "r²SCAN+rVV10", "program": "The DFT code and BoltzTraP2 26.3.1", "known_error": "In our tests on 28 metals, its plasma frequencies missed the measured ones by 13% in the median and were mostly too high, most of all in the magnets Fe and FeSn, at 1.7 and 2.6 times the measured."}, "notes": ["BoltzTraP2 interpolated the bands from 1661 irreducible k-points. The sums over the Fermi surface are at 300 K, without spin–orbit coupling. The plasma frequency is Drude's, unscreened. All electrons are taken to have one mean free path λ, which isn't calculated. Correlations that make electrons heavier are left out.", "These are the figures of the magnetic order that is given, and can change much with that order.", "The remaining notes are on the crystal's structure and ground state.", "r²SCAN puts the magnetic metals Cr, Fe and Co too low in energy beside many of their compounds, so one that has been made can seem unstable, most of all where that element is among its competing phases.", "r²SCAN+rVV10 can give a metal moments that are too large, or that the real one lacks, and can choose the wrong order."], "caution": "The crystal's structure or ground state is in some doubt; see the notes after the results.", "structure": {"cell": {"a": 4.055, "c": 8.934}, "sites": [["Sr", "2d", "1/3", "2/3", 0.2858], ["Co", "1a", 0, 0, 0], ["Co", "2d", "1/3", "2/3", 0.9642]], "relaxed_in": "r²SCAN+rVV10", "starting_structure": "a calculated one from the Open Quantum Materials Database"}, "values": {"plasma_frequency_eV": 3.2, "rms_fermi_velocity_1e5_m_per_s": 4.01, "resistivity_times_mean_free_path_1e-16_ohm_m2": 20.8, "lowest_plasma_frequency_eV": 1.28, "highest_plasma_frequency_eV": 3.81, "resistivity_times_mean_free_path_along_best_axis_1e-16_ohm_m2": 14.7, "resistivity_times_mean_free_path_along_worst_axis_1e-16_ohm_m2": 113}, "ground_state": {"method": "r²SCAN+rVV10", "program": "dft", "energy_above_hull_meV_per_atom": 106, "magnetic_order": "antiferromagnetic", "kind_of_order_is_decided_in_this_method": false}, "notes_on_the_results": {"notes": ["The plasma frequency is 3.81 eV in the ab plane and 1.28 along c, with a root mean square of 3.20. On their own k-mesh, these sums have 0.62 states per eV and atom at the Fermi level.", "The resistivity times λ is 14.7 × 10⁻¹⁶ Ω m² in the ab plane and 113 along c, with a harmonic mean of 20.8.", "The remaining notes are on the crystal's structure and ground state.", "The magnetic order is undecided, since the lowest states are too close to rank with confidence."]}, "run_times": {"this_property": ["r²SCAN+rVV10 single point with band energies, 12 runs (10 atoms, 441 k-points, spin-polarised): from 17 s (bands at 38 k-points) to 73 s (bands at 320 k-points) on 16 vCPUs (AMD EPYC), summing to 8.2 min.", "BoltzTraP2, band interpolation and Boltzmann transport, 5 runs (10 atoms, 14 bands): from 5 s (38 irreducible k-points) to 21 s (1,661 irreducible k-points) on 4 vCPUs (AMD EPYC), summing to 48 s.", "Together these used 2.2 vCPU-hours."]}}